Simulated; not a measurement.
{"formula": "RuMo2Se4", "space_group": "P-1", "property": "Seebeck coefficient against doping and temperature", "of": {"carriers": "holes"}, "method": {"name": "Boltzmann equation at a constant relaxation time, on HSE06's bands with spin–orbit coupling, as our own script fitted them to its levels and r²SCAN's", "program": "The DFT code and BoltzTraP2 26.3.1", "known_error": "In our tests on 16 doped crystals with gaps under 1 eV in r²SCAN, it missed 66 measured coefficients by 20 μV/K in the median, and nine in ten by under 70."}, "notes": ["BoltzTraP2 interpolated the bands from 363 k-points that symmetry leaves distinct, and misses further points near the edges by about 1 meV.", "Each mass is that of one parabolic band with as many holes and the same conductivity or Seebeck coefficient. Those are of the holes alone, and count the undoped crystal's own among them.", "The values without an axis are for grains of all orientations side by side. In so low a symmetry the axes are the conductivity's principal ones, which are found anew at each doping and temperature.", "While one sign of carrier conducts, the coefficient depends on how the relaxation time changes with energy, and not on its length. The second set of values has scattering in proportion to the density of states, which in doped crystals missed measurements by more, nearly always falling short, and sometimes had the wrong sign.", "Doping only moves the Fermi level in the static crystal's bands, which is crude at 10²¹ per cm³. Phonon drag and polarons are left out, and whether the crystal can be so doped or so heated isn't calculated."], "caution": "Some of these results are doubtful; see the notes after them.", "values": {"net_doping_per_cm3": [1e+18, 1e+19, 1e+20, 1e+21], "seebeck_coefficient_microvolt_per_K": {"300 K": [425, 236, 91, 39], "600 K": [537, 342, 169, 71], "900 K": [424, 413, 232, 99]}, "seebeck_coefficient_with_scattering_by_density_of_states_microvolt_per_K": {"300 K": [356, 170, 42, -6], "600 K": [456, 262, 91, -9], "900 K": [428, 322, 139, 4]}, "seebeck_coefficient_by_axis_microvolt_per_K": {"best conducting": {"300 K": [422, 232, 84, 33], "600 K": [524, 329, 154, 64], "900 K": [419, 393, 211, 93]}, "second": {"300 K": [435, 246, 103, 42], "600 K": [558, 363, 191, 70], "900 K": [463, 438, 255, 95]}, "third": {"300 K": [419, 231, 93, 47], "600 K": [544, 350, 183, 88], "900 K": [362, 432, 256, 123]}}, "conductivity_over_relaxation_time_1e18_per_ohm_m_s": {"300 K": [0.052, 0.5, 4.2, 26], "600 K": [0.042, 0.41, 3.7, 23], "900 K": [0.049, 0.34, 3.1, 20]}, "conductivity_over_relaxation_time_by_axis_1e18_per_ohm_m_s": {"best conducting": {"300 K": [0.094, 0.91, 7.3, 33], "600 K": [0.073, 0.71, 6.1, 31], "900 K": [0.077, 0.54, 4.8, 27]}, "second": {"300 K": [0.039, 0.39, 3.6, 31], "600 K": [0.036, 0.36, 3.5, 28], "900 K": [0.046, 0.32, 3.1, 24]}, "third": {"300 K": [0.021, 0.2, 1.6, 12], "600 K": [0.017, 0.17, 1.5, 12], "900 K": [0.023, 0.15, 1.4, 11]}}, "undoped_seebeck_coefficient_microvolt_per_K": {"600 K": 133, "900 K": 119}, "undoped_seebeck_coefficient_with_scattering_by_density_of_states_microvolt_per_K": {"600 K": 390, "900 K": 293}, "undoped_seebeck_coefficient_by_axis_microvolt_per_K": {"best conducting": {"600 K": 126, "900 K": 118}, "second": {"600 K": 112, "900 K": 111}, "third": {"600 K": 195, "900 K": 134}}, "undoped_conductivity_over_relaxation_time_1e18_per_ohm_m_s": {"600 K": 0.0011, "900 K": 0.033}, "undoped_conductivity_over_relaxation_time_by_axis_1e18_per_ohm_m_s": {"best conducting": {"600 K": 0.0019, "900 K": 0.051}, "second": {"600 K": 0.00093, "900 K": 0.031}, "third": {"600 K": 0.00052, "900 K": 0.017}}, "undoped_carriers_of_each_sign_per_cm3": {"600 K": 1.6e+16, "900 K": 5.9e+17}, "fermi_level_below_the_valence_band_top_eV": {"300 K": [-0.06, 0.0, 0.11, 0.34], "600 K": [-0.19, -0.07, 0.08, 0.32], "900 K": [-0.33, -0.17, 0.02, 0.29]}, "conductivity_mass_in_electron_masses": {"300 K": [0.55, 0.56, 0.68, 1.1], "600 K": [0.67, 0.68, 0.76, 1.2], "900 K": [0.84, 0.84, 0.91, 1.4]}, "seebeck_mass_in_electron_masses": {"300 K": [0.59, 0.6, 0.69, 1.3], "600 K": [0.7, 0.71, 0.79, 1.2], "900 K": [0.84, 0.85, 0.91, 1.2]}, "highest_power_factor_over_relaxation_time_1e10_W_per_m_K2_s": {"300 K": 4.2, "600 K": 13, "900 K": 22}, "doping_at_that_power_factor_per_cm3": {"300 K": 7e+20, "600 K": 6e+20, "900 K": 5e+20}, "seebeck_coefficient_at_that_power_factor_microvolt_per_K": {"300 K": 46, "600 K": 91, "900 K": 133}, "with_a_coefficient_of_at_least_100_microvolt_per_K": {"highest_power_factor_over_relaxation_time_1e10_W_per_m_K2_s": {"300 K": 3.6, "600 K": 12}, "doping_at_that_power_factor_per_cm3": {"300 K": 5e+19, "600 K": 4e+20}, "seebeck_coefficient_at_that_power_factor_microvolt_per_K": {"300 K": 128, "600 K": 101}}, "gap_of_these_bands_eV": 0.85}, "structure": {"cell": {"a": 6.705, "b": 6.709, "c": 6.814, "alpha": 92.14, "beta": 94.38, "gamma": 94.02}, "sites": [["Ru", "2i", 0.0504, 0.4108, 0.238], ["Mo", "2i", 0.0845, 0.7625, 0.448], ["Mo", "2i", 0.2633, 0.4589, 0.5906], ["Se", "2i", 0.1222, 0.285, 0.8825], ["Se", "2i", 0.2304, 0.1311, 0.3809], ["Se", "2i", 0.2769, 0.7873, 0.7835], ["Se", "2i", 0.3705, 0.6265, 0.2716]], "relaxed_in": "r²SCAN", "starting_structure": "a calculated one from the Materials Project"}, "ground_state": {"method": "r²SCAN", "program": "dft", "energy_above_hull_meV_per_atom": 0, "magnetic_order": "none"}, "notes_on_the_results": {"notes": ["The bands are r²SCAN's, corrected by a fit to HSE06's own levels at 40 k-points. Near the edges the fit misses a point that is left out of it by about 5 meV, on average.", "The bands have a gap of 0.85 eV, against a gap of 0.53 eV in r²SCAN with spin–orbit coupling. HSE06 was made self-consistent on a thin k-mesh, which can widen a narrow gap by about 0.05 eV.", "Within 0.3 eV of their top, the valence bands have maxima at Γ (one valley) and at Γ (one valley, 0.24 eV lower).", "The undoped crystal's own electrons and holes change the coefficient by 10 μV/K or more up to 10¹⁸ per cm³ at 900 K, and the second set's often at heavier doping and lower temperature too. Those values hang on the gap, and on giving electrons and holes the same relaxation time.", "The undoped values hang on the gap, and the coefficient above all on the assumption that electrons and holes have the same relaxation time. At 600 K they hold only for a perfect crystal, since a real one's defects can outnumber so few carriers. At 300 K the gap is too wide for the sums to give them.", "The highest power factor is sought among the dopings of 10¹⁷ to 10²¹ per cm³ that give the coefficient the carriers' own sign, and leave the Fermi level within 0.5 eV of the gap. At 300 and 600 K its coefficient is under 100 μV/K in size, so the carriers' own conduction of heat would leave a poor thermoelectric.", "The remaining notes are on the crystal's structure and ground state.", "At its size, the gap in r²SCAN is typically 20 to 40% too narrow, by our tests, and can be under half the real one."]}, "run_times": {"this_property": ["r²SCAN+SOC single point with band energies, 8 runs (14 atoms, 72 k-points): from 43 s (bands at 55 k-points) to 2.1 min (bands at 68 k-points) on 16 vCPUs, summing to 9.9 min.", "Gaussian-process model of a hybrid's correction to the bands, 3 runs: 2 s each on 4 vCPUs (AMD EPYC), summing to 6 s.", "HSE06+SOC single point with band energies, 5 runs (14 atoms, 16 k-points, bands at 6 k-points, light settings): 93 s to 3.6 min each on 32 vCPUs (Intel Xeon), summing to 14 min.", "BoltzTraP2, band interpolation and Boltzmann transport (14 atoms, 10 bands, 363 irreducible k-points): 5 s on 4 vCPUs (AMD EPYC).", "BoltzTraP2, band interpolation and search for valleys (14 atoms, 10 bands, 363 irreducible k-points): 4 s on 4 vCPUs (AMD EPYC).", "Together these used 10 vCPU-hours."]}}